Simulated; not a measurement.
{"formula": "Y8Ga3Se4S", "space_group": "R-3m", "property": "electric field gradients and quadrupole couplings", "method": {"name": "r²SCAN", "program": "dft", "known_error": "In our tests on 74 crystals, 83 quadrupole couplings of various elements lay typically 10% from the measured ones, and within 25% four times in five, though small ones can be far off."}, "notes": ["The gradients are for atoms at rest. Vzz is the tensor's principal value of largest size. A coupling is the size of eQVzz/h, for the isotope's tabulated quadrupole moment Q (Stone, IAEA, INDC(NDS)-0833, 2021). A site's number counts its element's sites in the structure's order."], "values": {"sites": {"Y1": {"Vzz_1e21_V_per_m2": -0.28, "asymmetry": 0.0}, "Y2": {"Vzz_1e21_V_per_m2": 4.44, "asymmetry": 0.08}, "Ga": {"Vzz_1e21_V_per_m2": 8.91, "asymmetry": 0.58, "Vzz_axis": "at right angles to c", "isotope": "69Ga", "quadrupole_coupling_size_MHz": 36.8, "highest_NQR_line_MHz": 19.4}, "Se1": {"Vzz_1e21_V_per_m2": -0.7, "asymmetry": 0.0}, "Se2": {"Vzz_1e21_V_per_m2": 4.06, "asymmetry": 0.78}, "S": {"Vzz_1e21_V_per_m2": 2.54, "asymmetry": 0.0, "isotope": "33S", "quadrupole_coupling_size_MHz": 4.27, "highest_NQR_line_MHz": 2.13}}}, "structure": {"cell": {"a": 8.077, "c": 20.762}, "sites": [["Y", "6c", 0, 0, 0.2497], ["Y", "18h", 0.1665, 0.8335, 0.5799], ["Ga", "9d", 0.5, 0, 0.5], ["Se", "3a", 0, 0, 0], ["Se", "9e", 0.5, 0, 0], ["S", "3b", 0, 0, 0.5]], "relaxed_in": "r²SCAN", "starting_structure": "a calculated one from the Alexandria database"}, "ground_state": {"method": "r²SCAN", "program": "dft", "energy_above_hull_meV_per_atom": 46, "magnetic_order": "none"}, "notes_on_the_results": {"notes": ["By Löwdin's projections, Ga's p orbital along the axis of Vzz holds 0.75 electrons, and the two across it 0.96 each on average. These counts move charge from anions to cations, so they compare only between sites with like neighbours, and to about 0.03 electron. In our tests such counts followed large changes of a gradient, but not always those of about 10%.", "At Y1, Y2, Se1, Se2 and S, a coarser mesh of k-points may change the gradient by up to a quarter, or by 0.04 × 10²¹ V/m² where it is small."]}, "run_times": {"this_property": ["r²SCAN single point with electric field gradients, 2 runs (16 atoms): 10 s (6×6×6 k-mesh) and 17 s (8×8×8 k-mesh) on 16 vCPUs (AMD EPYC).", "r²SCAN single point (16 atoms, 700 k-points): 28 s on 16 vCPUs (AMD EPYC).", "Together these used 15 vCPU-minutes."]}}